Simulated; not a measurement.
{"fragment": "HCHO", "formula": "CH2O", "face": "ε-TaN(10-11)", "about": "Part of a network of reactions for the thermal atomic layer deposition of TaN on itself. The slab was cut from the crystal at rev-vdW-DF2's lattice (a = 5.210, c = 2.913 Å), and is 9.2 Å thick, with its lowest 58% of atoms held and N outermost. In rev-vdW-DF2 it had the lowest surface energy of 12 endings with the film's own formula, of 4 low-index faces that aren't polar, each in its smallest cell. In rev-vdW-DF2's tests of this slab with Cl, CO and an adatom, a finer k-mesh than the energies' moved an energy of adsorption by up to 0.02 eV (0.7%), a wider cell (where the site was the same) by 0.006 eV (0.3%), and more held layers by 0.03 eV (1.1%), where the percentages are of those energies' mean size. Vibrations are taken on a rigid slab, so by the reduced mass the stretch of a bond to one of its N, other than H's, can be a quarter or more too low. The film is taken to be this form of the crystal, though it may grow in another, or be amorphous.", "method": "Plane-wave PAW DFT. rev-vdW-DF2 made the structures and vibrations, from starts that learned potentials proposed, and r²SCAN+rVV10, optB88-vdW and RPBE are single points on those structures. optB88-vdW is close kin to rev-vdW-DF2, so their agreement shows little, and RPBE has no dispersion, so it binds large fragments too weakly. A star marks what is adsorbed. Each fragment is alone in its cell on a clean face, where a film that grows is crowded and rough. Energies are electronic, with no zero-point energy unless they say so. The slab is Ta48N48, with its lowest 56 atoms held, in a cell of 1.12 nm² by 25 Å, with a dipole correction. Its k-mesh is 2×2 shifted for structures and 3×3 shifted for energies, which are extrapolated from a Gaussian smearing of 0.2 eV. Each energy had a search for lower electronic states. rev-vdW-DF2's also tested for a magnet, and the other methods have spin only where it found one. Free molecules and solids were relaxed in rev-vdW-DF2 too, in cells and meshes of their own, and each method has one cutoff for them and the slab. Atoms count as bonded within 1.22 times the sum of their covalent radii plus 0.1 Å, and hollows of different stacking aren't told apart. Wavenumbers are with the slab held still, so by the reduced mass the stretch of a bond to one of its atoms is too low, by up to about half where that atom is much the lighter.", "search": "The learned potential PET-MAD relaxed 40 starts, which were made by docking it at random sites. It then tried 16 changes to the lowest. Another learned potential relaxed 96 more starts. DFT relaxed 5 of the proposed structures.", "known_errors": ["Against 9 binding energies of H, O and small molecules on Ru, Rh and Ir, derived from measurements, the mean absolute error was 0.33 eV (29% of the mean size) in rev-vdW-DF2, 0.49 (43%) in r²SCAN+rVV10, 0.33 (29%) in optB88-vdW and 0.29 (25%) in RPBE. In rev-vdW-DF2, all of them were too strong. RPBE's error is mostly that of NH₃ and two alkanes, which it binds too weakly or not at all. In rev-vdW-DF2, 7 differences between them of over 0.2 eV (0.61 on average) were 25% off, and 100% had the right sign. So rev-vdW-DF2 missed our pass mark (0.2 eV and 25%, with differences under 50% off and 85% right in sign). Trends between faces are barely tested. No measured case had a halogen, a precursor or a large ligand, or was on Mo or a compound.", "A random 75 early fragments were searched again, about three times as hard and from another seed. In rev-vdW-DF2 that found a state over 0.1 eV lower (3% of a mean formation energy) in 6 of them, by at most 0.8 eV. The larger ones among them had had about 50 to 65 starts on PET-MAD, where later ones have 112."], "adsorption_energy_eV": {"reaction": "HCHO(g) → HCHO*", "rev-vdW-DF2": -3.2, "r²SCAN+rVV10": -3.55, "optB88-vdW": -3.21, "RPBE": -2.4, "range": "1.15 eV, 37% of their mean size (0.35 eV without RPBE)", "signs": "agree"}, "formation_energy_eV": {"reaction": "CH4(g) + H2O(g) → HCHO* + 2 H2(g)", "rev-vdW-DF2": -0.86, "r²SCAN+rVV10": -0.94, "optB88-vdW": -0.95, "RPBE": -0.03, "range": "0.92 eV, 132% of their mean size (0.09 eV without RPBE)", "signs": "too near zero to tell"}, "desorption": {"about": "Whole, by detailed balance with an ideal gas, assuming that every collision sticks with no barrier, on 15 sites a nm². It may react sooner. The adsorbate's atoms vibrate harmonically on a rigid slab, with imaginary modes and those under 50 cm⁻¹ raised to that, which understates the entropy of what is loosely bound.", "°C": [200, 300, 400], "rev-vdW-DF2_zero_point_change_on_adsorbing_eV": 0.08, "free_energy_of_adsorption_at_10_Pa_eV": {"rev-vdW-DF2": [-1.88, -1.61, -1.35], "r²SCAN+rVV10": [-2.22, -1.96, -1.7], "optB88-vdW": [-1.89, -1.62, -1.36], "RPBE": [-1.07, -0.81, -0.55]}, "log10_rate_constant_per_s": {"rev-vdW-DF2": [-15.8, -10.1, -6.0], "r²SCAN+rVV10": [-19.5, -13.1, -8.6], "optB88-vdW": [-15.9, -10.1, -6.1], "RPBE": [-7.3, -3.0, 0.0], "range": [12.2, 10.1, 8.6], "range_without_RPBE": [3.7, 3.0, 2.6]}}, "in_rev-vdW-DF2": {"bonded": "C to 2 Ta; O to 2 Ta", "bonds_to_the_slab_Å": {"C1–Ta(s)": [2.24, 2.5], "O4–Ta(s)": [2.07, 2.39]}, "own_bonds_Å": {"C1–H2": 1.1, "C1–H3": 1.1, "C1–O4": 1.44}, "bader_charge_e": -1.02, "bader_charges_e": {"C1": -0.06, "H2": 0.06, "H3": 0.04, "O4": -1.07}, "work_function_eV": {"clean": 4.28, "with_it": 4.27}, "d_band_centre_of_the_bonded_atoms_when_clean_eV": 0.94, "largest_move_of_a_slab_atom_Å": 0.13, "wavenumbers_cm-1": "179 221 320 414 491 544 908 1083 1115 1376 2926 2999", "poses_and_their_eV_above_it_on_the_structures_mesh": [["C to 2 Ta; O to 2 Ta", 0.0], ["C to 2 Ta; O to 2 Ta", 0.1], ["C to 1 Ta; O to 1 Ta", 0.52]], "structure_Å": "C1 0.00 0.00 0.92; H2 0.10 -1.08 1.07; H3 0.53 0.52 1.73; O4 -1.38 0.41 0.84; Ta(s) 0.89 -0.91 -1.23; Ta(s) -0.43 1.67 -0.51; Ta(s) -2.58 -0.86 -0.78"}, "run_times": ["a search for a fragment's poses with the learned potential PET-MAD (100 atoms): 267 s on 16 vCPUs (AMD EPYC).", "relaxations with a learned potential, and not DFT (100 atoms): 21 s on one shared H100.", "rev-vdW-DF2 relaxation of a slab, 6 runs (96 to 100 atoms): 72 to 269 s each on 16 vCPUs (AMD EPYC, Intel Xeon).", "rev-vdW-DF2 single point on a slab, with a search for lower electronic states, 3 runs (96 to 100 atoms): 51 to 1,028 s each on 16 vCPUs (AMD EPYC, Intel Xeon).", "r²SCAN+rVV10 single point on a slab, with a search for lower electronic states, 2 runs (96 to 100 atoms): 458 to 514 s each on 16 vCPUs (AMD EPYC, Intel Xeon).", "optB88-vdW single point on a slab, with a search for lower electronic states, 2 runs (96 to 100 atoms): 78 to 127 s each on 16 vCPUs (AMD EPYC).", "RPBE single point on a slab, with a search for lower electronic states, 2 runs (96 to 100 atoms): 104 to 153 s each on 16 vCPUs (AMD EPYC, Intel Xeon).", "rev-vdW-DF2 force constants of an adsorbate by finite differences in the DFT code (100 atoms): 505 s on 16 vCPUs (AMD EPYC)."]}